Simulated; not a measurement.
{"formula": "RbH3Cl4", "space_group": "R-3c", "property": "Bader charges", "method": {"name": "r²SCAN, with Bader's analysis of the density", "program": "our DFT code", "known_error": "In our tests on over 100 crystals, our DFT code's and VASP's mean charges of an element differed by 0.01 e in the median, and by about 0.3 e at most, in perchlorates, where our DFT code's match a calculation with all the electrons."}, "notes": ["Sites are numbered by element in the order of the structure's list, and are given only where an element's atoms differ by 0.05 e or more.", "A Bader charge is not an oxidation state: in a salt it's usually smaller, and in an alloy it also counts how the atoms share the space.", "Our own script averages the atoms' charges, and gives any maximum of the density on a bond between two like atoms of a non-metal or metalloid to those atoms.", "The remaining notes are on the crystal's structure and ground state.", "The gap of a halide in r²SCAN is typically 25 to 35% too narrow, by our tests."], "values": {"mean_charges_e": {"Rb": 0.89, "H": 0.4, "Cl": -0.52}, "charges_of_unlike_sites_e": {"Cl1": -0.66, "Cl2": -0.47}, "mean_basin_volumes_Å3": {"Rb": 28.9, "H": 3.3, "Cl": 36.1}}, "structure": {"cell": {"a": 9.808, "c": 13.341}, "sites": [["Rb", "6b", 0, 0, 0], ["H", "18e", 0.2011, 0, 0.25], ["Cl", "6a", 0, 0, 0.25], ["Cl", "18e", 0.3378, 0, 0.25]], "relaxed_in": "r²SCAN", "starting_structure": "a calculated one, made by putting other elements into a structure from the Materials Project or the Crystallography Open Database and relaxing it with the learned potential PET-OMat"}, "ground_state": {"method": "r²SCAN", "program": "our DFT code", "energy_above_hull_meV_per_atom": 0, "magnetic_order": "none"}, "run_times": {"this_property": ["Our DFT code, r²SCAN single point with Bader charges (16 atoms, 108 k-points): 15 s on 4 vCPUs (Intel Xeon)."]}}